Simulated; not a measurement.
{"fragment": "TiI4", "formula": "TiI4", "covered_by": "Al*, 24 in the cell, or 17.1 a nm²", "face": "Al₃Ti(110)", "about": "Part of a network of reactions for the thermal atomic layer deposition of Al3Ti on itself. The slab was cut from the crystal at rev-vdW-DF2's lattice (a = 3.833, c = 8.610 Å), and is 8.1 Å thick, with its lowest 57% of atoms held and Al outermost. In rev-vdW-DF2 it had the lowest surface energy of 23 endings of 9 low-index faces that aren't polar, each in its smallest cell, at chemical potentials midway between those of the film's equilibria with its two neighbouring solids. In rev-vdW-DF2's tests of this slab with Cl, CO and an adatom, a finer k-mesh than the energies' moved an energy of adsorption by up to 0.03 eV (1.9%), a wider cell (where the site was the same) by 0.007 eV (0.5%), and more held layers by 0.07 eV (4.5%), where the percentages are of those energies' mean size.", "method": "Plane-wave PAW DFT in our DFT code. rev-vdW-DF2 made the structures and vibrations, from starts that learned potentials proposed, and r²SCAN+rVV10, optB88-vdW and RPBE are single points on those structures. optB88-vdW is close kin to rev-vdW-DF2, so their agreement shows little. RPBE has no dispersion, so it binds large fragments too weakly, to the slab and to each other. A star marks what is adsorbed. Energies are electronic, with no zero-point energy unless they say so. PET-MAD ran with D3 dispersion. The slab is Al66Ti18, with its lowest 48 atoms held, in a cell of 1.40 nm² by 27.5 Å, with a dipole correction. Its k-mesh is 2×2 shifted for structures and 3×3 shifted for energies, which are extrapolated from a Gaussian smearing of 0.2 eV. Each energy had a search for lower electronic states. rev-vdW-DF2's also tested for a magnet, and the other methods have spin only where it found one. In a bond or a structure the slab's atoms are marked (s) and the layer's (l), and z is from the slab's highest atom under the layer alone. Atoms count as bonded within 1.22 times the sum of their covalent radii plus 0.1 Å, and hollows of different stacking aren't told apart. Wavenumbers are with the slab held still, so by the reduced mass the stretch of a bond to one of its atoms is too low, by up to about half where that atom is much the lighter. The layer is held still too, so the stretch of a heavy atom's bond to one of its light atoms can be several times too low. The layer serves as the surface. Its atoms stay near their places in the lowest arrangement found in which all touch the slab, and none of the slab's moves by over about 1.8 Å. Each energy is taken against that layer alone. Whatever the equation names is added to the whole layer. Whether such a layer would form, or last at a process's temperature, isn't tested here.", "the_layer_alone_in_rev-vdW-DF2": {"copies_by_their_bonds": {"Al to 1 Al": 12, "Al to 5 Al": 6, "Al to 4 Al and 1 Ti": 6}, "contacts_of_bonding_length_between_copies": {"Al–Al": 72}}, "known_errors": ["Against 9 binding energies of H, O and small molecules on Ru, Rh and Ir, derived from measurements, the mean absolute error was 0.33 eV (29% of the mean size) in rev-vdW-DF2, 0.49 (43%) in r²SCAN+rVV10, 0.33 (29%) in optB88-vdW and 0.29 (25%) in RPBE. In rev-vdW-DF2, all of them were too strong. RPBE's error is mostly that of NH₃ and two alkanes, which it binds too weakly or not at all. In rev-vdW-DF2, 7 differences between them of over 0.2 eV (0.61 on average) were 25% off, and 100% had the right sign. So rev-vdW-DF2 missed our pass mark (0.2 eV and 25%, with differences under 50% off and 85% right in sign). Trends between faces are barely tested. No measured case had a halogen, a precursor or a large ligand, or was on Mo or a compound.", "In all 26 whole reactions that were checked against tabulated enthalpies (of metal halides, carbonyls and RuO₄), all four methods put the way from the gaseous precursor to the film too far uphill, by a mean 1.6 to 1.9 eV a molecule (47% to 57% of the mean size). Their spread doesn't show this error, and how it's shared among the steps is unknown.", "That check is of clean faces. Among spectators only two values were checked, water's binding among O on Ru and CO's barrier to burning among O on Rh (with 0.44 of a layer, against the measured 0.5), and the mean absolute error was 0.18 eV (20% of the mean size) in rev-vdW-DF2, 0.33 (37%) in r²SCAN+rVV10, 0.18 (21%) in optB88-vdW and 0.27 (30%) in RPBE. These are too few for a pass.", "A lower arrangement may exist. A fragment that is no step's reactant has seldom had such a start.", "Of 161 random states and tops on covered faces, a search twice as long from another seed found one lower by over 0.1 eV for 29 (18%), by 1.12 eV at most, and only a higher one for 25. It found one for 1 of the 2 that had none.", "In 14 random cases with no spin in the narrower cells, VASP's r²SCAN+rVV10 gave the saddles' heights over their two ends within 0.008 eV of this program's on average (1.0% of their mean size), and 0.04 eV at worst."], "search": "The learned potential PET-MAD relaxed 112 starts, and then 96 changes to the lowest. The starts brought the free molecule down onto the layer, and as that could bond its centre to the surface, 72 more were docked. Another learned potential relaxed the lowest again, with more starts. DFT relaxed 5 of the proposed structures.", "reaction": "TiI4(g) → TiI4*", "its_energy_eV": {"covered": {"rev-vdW-DF2": -1.76, "r²SCAN+rVV10": -1.88, "optB88-vdW": -1.75, "RPBE": -0.2, "range": "1.68 eV, 120% of their mean size (0.13 eV without RPBE)", "signs": "agree"}, "clean": {"rev-vdW-DF2": -2.44, "r²SCAN+rVV10": -2.67, "optB88-vdW": -2.42, "RPBE": -1.05}}, "rise_from_the_clean_face_eV": {"rev-vdW-DF2": 0.68, "r²SCAN+rVV10": 0.79, "optB88-vdW": 0.67, "RPBE": 0.85, "range": "0.18 eV, 24% of their mean size (0.12 eV without RPBE)", "signs": "agree"}, "in_rev-vdW-DF2": {"bonded": "Ti to 6 Al; I to 2 Al; I to 1 Al (×3)", "bonded_on_the_clean_face": "Ti to 4 Al and 1 Ti; I to 1 Al (×4)", "bonds_to_the_slab_Å": {"Ti1–Al(l)": [2.72, 2.8, 2.81, 2.86, 2.94, 3.22], "I2–Al(l)": [2.85, 2.9], "I3–Al(l)": [2.9], "I4–Al(l)": [2.67], "I5–Al(l)": [2.8]}, "own_bonds_Å": {"Ti1–I2": 3.12, "Ti1–I3": 2.87, "Ti1–I4": 3.13, "Ti1–I5": 3.02}, "bader_charge_e": -1.45, "bader_charges_e": {"Ti1": 1.05, "I2": -0.64, "I3": -0.59, "I4": -0.65, "I5": -0.61}, "work_function_eV": {"the_layer_alone": 4.32, "with_it": 4.57}, "moment_of_the_cell_μB": 0.88, "structure_Å": "Ti1 0.00 0.00 4.00; I2 -0.57 2.87 5.11; I3 -2.58 -0.55 5.12; I4 0.78 -2.49 5.73; I5 2.71 0.71 5.12; Al(l) -0.73 0.21 1.39; Al(l) -1.77 -1.96 2.73; Al(l) 1.94 -0.24 1.92; Al(l) 0.94 -2.48 3.07; Al(l) -2.09 2.14 2.82; Al(l) 0.81 2.29 2.62; Al(l) 3.51 2.18 2.88"}, "doubts": ["Some of these results are doubtful; see the notes after them."], "notes_on_the_results": {"doubts": ["In rev-vdW-DF2 1 of 5 starts of TiI4* didn't stay as they were. The lowest of those became TiI3* + I*, 0.19 eV below the given state, which may be short-lived.", "On PET-MAD 14 of 112 starts of TiI4* broke up, so it may split as it lands. Its state is only the lowest that stayed whole.", "TiI4* on the clean face has a moment in r²SCAN+rVV10 that differs from rev-vdW-DF2's by over 2 μB, so that energy may include the slab's own magnetism."]}, "run_times": ["a search for a fragment's layers with the learned potential PET-MAD (114 atoms): 1,811 s on 16 vCPUs (AMD EPYC).", "anneals by molecular dynamics, and relaxations with a learned potential, and not DFT (108 atoms): 63 s on one shared H100.", "relaxations with a learned potential, and not DFT, 2 runs (108 to 113 atoms): 2 to 11 s each on one shared H100.", "rev-vdW-DF2 relaxation of a slab in our DFT code, 9 runs (108 to 113 atoms): 56 to 645 s each on 16 vCPUs (AMD EPYC, Intel Xeon).", "rev-vdW-DF2 single point on a slab in our DFT code, with a search for lower electronic states, 3 runs (108 atoms): 50 to 234 s each on 16 vCPUs (AMD EPYC, Intel Xeon).", "a search for a fragment's poses with the learned potential PET-MAD (113 atoms): 1,645 s on 16 vCPUs (Intel Xeon).", "r²SCAN+rVV10 single point on a slab in our DFT code, with a search for lower electronic states (108 atoms): 112 s on 16 vCPUs (AMD EPYC).", "optB88-vdW single point on a slab in our DFT code, with a search for lower electronic states (108 atoms): 67 s on 16 vCPUs (Intel Xeon).", "RPBE single point on a slab in our DFT code, with a search for lower electronic states (108 atoms): 28 s on 16 vCPUs (AMD EPYC).", "rev-vdW-DF2 single point on a slab in our DFT code, with a search for lower electronic states (113 atoms): 164 s on 32 vCPUs (AMD EPYC).", "rev-vdW-DF2 force constants of an adsorbate by finite differences in our DFT code (113 atoms): 1,994 s on 16 vCPUs (Intel Xeon).", "r²SCAN+rVV10 single point on a slab in our DFT code, with a search for lower electronic states (113 atoms): 196 s on 32 vCPUs (AMD EPYC).", "optB88-vdW single point on a slab in our DFT code, with a search for lower electronic states (113 atoms): 100 s on 32 vCPUs (AMD EPYC).", "RPBE single point on a slab in our DFT code, with a search for lower electronic states (113 atoms): 103 s on 32 vCPUs (AMD EPYC)."]}